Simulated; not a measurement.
{"formula": "AgAlSiSe4", "space_group": "I-4", "property": "point defect", "of": {"defect": "Se vacancy"}, "method": {"name": "HSE06 supercell at one k-point, with the atoms held where r²SCAN+rVV10 left them after a search in PBEsol, and corrected for its size", "program": "VASP 6.6.1, with our DFT code for the band gap and the permittivities, and pydefect 0.10.1 for the correction", "known_error": "Seven anion vacancies' levels were 0.5 eV from measured ones on average."}, "notes": ["Charges from +2 to −2 were calculated, in a supercell of 56 atoms whose images lie 11.5 Å apart. There, at one mean-value k-point, away from Γ, VASP relaxed 13 defect structures with PBEsol, and then, with r²SCAN+rVV10, the best at each charge that the defect held. A relaxation stops, often at its first step in the second functional, once it is predicted to gain under 4 meV more in the first or 8 meV in the second, and that gain is counted. One that runs out of steps may have up to 50 meV left. The size correction (after Kumagai and Oba) uses a static permittivity of 8.5 to 8.7 by axis.", "Only the nearest neighbours are listed, so longer bonds may be left out.", "The remaining notes are on the crystal's structure and ground state.", "r²SCAN+rVV10 puts Cu's and Ag's filled d levels too high, so such a compound's gap is typically 0.6 to 1.1 eV too narrow, and can close."], "caution": "Some of these results are doubtful; see the notes after them.", "structure": {"cell": {"a": 5.766, "c": 10.184}, "sites": [["Ag", "2a", 0, 0, 0], ["Al", "2c", 0, 0.5, 0.25], ["Si", "2b", 0, 0, 0.5], ["Se", "8g", 0.2166, 0.2304, 0.6354]], "relaxed_in": "r²SCAN+rVV10", "starting_structure": "a guess, made by putting other elements into a structure that a learned potential had relaxed, and scaling its cell"}, "values": {"host_band_gap_eV": 2.94, "stable_charges": [2, 0, -1, -2], "transition_levels": [{"charges": "+2/0", "above_valence_band_eV": 0.57, "below_conduction_band_eV": 2.37}, {"charges": "0/-1", "above_valence_band_eV": 1.83, "below_conduction_band_eV": 1.1}, {"charges": "-1/-2", "above_valence_band_eV": 2.47, "below_conduction_band_eV": 0.46}]}, "ground_state": {"method": "r²SCAN+rVV10", "program": "our DFT code", "energy_above_hull_meV_per_atom": 0, "magnetic_order": "none"}, "notes_on_the_results": {"notes": ["VASP then ran HSE06 on five of the defect's structures and on the perfect cell, with the atoms held. Those are the states that were stable in r²SCAN or might become so, and the hybrid hasn't tested any other charge. The valence-band top is the perfect cell's highest level, moved by r²SCAN's step from its k-point to the true top, and the gap of 2.9 eV is HSE06's by our DFT code.", "As the Fermi level rises through the gap, the defect's charge goes from +2 to 0, then −1, then −2. (+2/0) lies 0.57 eV above the valence-band top and 2.37 eV below the conduction-band bottom. It takes more than one electron at once (negative U), and there the charge +1 lies 0.46 eV higher. (0/−1) lies 1.83 eV above the valence-band top and 1.10 eV below the conduction-band bottom. (−1/−2) lies 2.47 eV above the valence-band top and 0.46 eV below the conduction-band bottom.", "Counting from the valence-band top, the study from r²SCAN+rVV10's energies, in the same gap, has (+2/0) at 0.44 eV; (0/−1) at 1.82 eV; (−1/−2) at 2.49 eV.", "At a charge of +2, one Al atom nearby moves 1.1 Å away from the site, and then has 3 Se at 2.36 Å and 1 Ag at 2.71 Å. At a charge of 0, one Ag atom nearby moves 1.6 Å towards the site, and then has 1 Si at 2.49 Å, 1 Al at 2.67 Å and 2 Se at 2.89 to 3.03 Å. At a charge of −1, with one unpaired electron and 69% of the atoms' spin on one Ag, one Al, one Si and one Se, one Ag atom nearby moves 1.8 Å towards the site, and then has 1 Si at 2.47 Å, 1 Al at 2.58 Å and 1 Se at 2.86 Å. At a charge of −2, one Ag atom nearby moves 1.8 Å towards the site, and then has 1 Si at 2.44 Å, 1 Al at 2.48 Å and 1 Se at 2.92 Å.", "HSE06 often makes so wide a gap too narrow, by a few tenths of an eV or, in the widest, by over 2 eV, so levels may lie further from one edge or both than is given, and one just inside the true gap may be missed."]}, "run_times": {"this_property": ["Our DFT code, r²SCAN single point, 2 runs (7 atoms): 13 s (245 k-points) and 14 s (4×4×4 k-mesh) on 4 vCPUs (AMD EPYC).", "Our DFT code, r²SCAN single point with band energies, 2 runs (7 atoms, 4×4×4 k-mesh): 12 s (bands at 19 k-points) and 20 s (bands at 63 k-points) on 4 vCPUs (AMD EPYC).", "Our DFT code, HSE06 single point with band energies (7 atoms, 4×4×4 k-mesh, bands at 4 k-points): 25 s on 16 vCPUs (AMD EPYC).", "Our DFT code, r²SCAN single point with band energies (7 atoms, 5×5×5 k-mesh, bands at 4 k-points): 6 s on 4 vCPUs (AMD EPYC).", "Our DFT code, r²SCAN DFPT Γ-point phonons, permittivity and Born charges with their ground state (7 atoms, 5×5×5 k-mesh, further k-points of its own for the field's response): 29 s on 16 vCPUs (Intel Xeon).", "pydefect, finite-size charge corrections, 18 runs: 1 to 3 s each on 4 vCPUs, summing to 42 s.", "Its runs, timed or not, include those on the perfect crystal, and the semilocal search for the defect's structures."]}}